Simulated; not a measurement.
{"formula": "FrKNaBi", "space_group": "P-3m1", "property": "electric field gradients and quadrupole couplings", "method": {"name": "r²SCAN+rVV10", "program": "dft", "known_error": "In our tests on 74 crystals, 83 quadrupole couplings of various elements lay typically 10% from the measured ones, and within 25% four times in five, though small ones can be far off."}, "notes": ["The gradients are for atoms at rest. Vzz is the tensor's principal value of largest size. A coupling is the size of eQVzz/h, for the isotope's tabulated quadrupole moment Q (Stone, IAEA, INDC(NDS)-0833, 2021, and for Bi arXiv:2503.19488). The gradients are calculated with harder PAW data than usual, which can change the gradients at elements other than Bi by about a tenth.", "Spin–orbit coupling is left out, which can move the gradients at and beside Bi. In our tests it moved some heavy elements' by next to nothing, and Bi's in Bi₂Se₃ by over half.", "The remaining notes are on the crystal's structure and ground state.", "Nearly all the compounds of Fr from which the hull is built are copies of like elements' compounds, so a missing competing phase is likelier than usual.", "Without spin–orbit coupling, the gap in r²SCAN+rVV10 of a compound of Pb, Bi or Po can be far wider than the real one, as it is in PbTe and Bi₂Te₃.", "With spin–orbit coupling a gap in r²SCAN+rVV10 is usually too narrow, so it needn't be nearer the real one than the gap without."], "values": {"sites": {"Fr": {"Vzz_1e21_V_per_m2": -0.93, "asymmetry": 0.0}, "K": {"Vzz_1e21_V_per_m2": -0.57, "asymmetry": 0.0, "isotope": "39K", "quadrupole_coupling_size_MHz": 0.836, "highest_NQR_line_MHz": 0.418}, "Na": {"Vzz_1e21_V_per_m2": 1.66, "asymmetry": 0.0, "isotope": "23Na", "quadrupole_coupling_size_MHz": 4.17, "highest_NQR_line_MHz": 2.09}, "Bi": {"Vzz_1e21_V_per_m2": 0.23, "asymmetry": 0.0, "Vzz_axis": "along c (towards a neighbouring K)", "isotope": "209Bi", "quadrupole_coupling_size_MHz": 2.38, "highest_NQR_line_MHz": 0.397}}}, "structure": {"cell": {"a": 5.763, "c": 12.229}, "sites": [["Fr", "2d", "1/3", "2/3", 0.0976], ["K", "2d", "1/3", "2/3", 0.4212], ["Na", "2c", 0, 0, 0.2862], ["Bi", "2d", "1/3", "2/3", 0.724]], "relaxed_in": "r²SCAN+rVV10", "starting_structure": "a guess, made by putting other elements into another crystal's structure, with its cell estimated from like compounds, by learned potentials and a fit to DFT's volumes"}, "ground_state": {"method": "r²SCAN+rVV10", "program": "dft", "energy_above_hull_meV_per_atom": 11, "magnetic_order": "none"}, "notes_on_the_results": {"notes": ["By Löwdin's projections, Bi's p orbital along the axis of Vzz holds 1.58 electrons, and the two across it 1.56 each on average. These counts move charge from anions to cations, so they compare only between sites with like neighbours, and to about 0.03 electron. In our tests an imbalance of under 0.2 electron followed the gradient poorly."]}, "run_times": {"this_property": ["r²SCAN+rVV10 single point with electric field gradients (8 atoms, 144 k-points, 800 eV cutoff): 88 s on 4 vCPUs (Intel Xeon).", "r²SCAN+rVV10 single point (8 atoms, 144 k-points): 59 s on 4 vCPUs (Intel Xeon).", "Together these used 9.8 vCPU-minutes."]}}